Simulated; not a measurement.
{"what": "Modifying a surface, as before an etch: added O, on bare Ru(10-10)", "coverage": "8 O atoms in the cell, which is 8.7 per nm², or 1 for each (1×1) cell of the unreconstructed face", "series": "The coverage changes, through 1, 2, 4, 6, 8, 12, 16 and 24 in the cell.", "method": "Plane-wave PAW DFT in our DFT code, with a smooth cutoff centred on 570 eV, a shifted 3×4 mesh, a dipole correction, and Gaussian smearing of 0.2 eV, extrapolated to zero. Slabs and gases were relaxed in r²SCAN+rVV10. RPBE and rev-vdW-DF2 are single points on the r²SCAN+rVV10 structures and lattice, and of those only rev-vdW-DF2 has dispersion. The cell keeps the untreated lattice, so a modified layer can be strained. Energies have no zero-point, thermal or spin–orbit terms, and none is a barrier. Each slab's energy had a search for lower electronic states, spin-polarised ones included. Each gas is the lowest of a few shapes, in each functional's own lowest spin, which needn't be the measured ground state.", "starting_surface": "Ru₆₄, over 91.7 Å². The slab was cut from the bulk crystal, with 8 atomic layers. The lowest 2 are held at the bulk's places.", "search": "Basin hopping with short anneals, on the learned potentials PET-MAD-XS and PET-MAD-S (1.6), which have no spin, tried 14,669 structures, with the added atoms on the surface, in its bonds and beneath it. The lowest structures with other added elements were also tried here, first on a learned potential. The surface's own atoms could move, but none was added or lost. A structure didn't count if a molecule had come off, if two like added atoms had bonded, if one lay among the held atoms, or if it stood over 6 Å above the starting top. DFT calculated 16 of them and relaxed 6, with PET-MAD-S choosing the optimiser's steps. The lowest in this cell needn't be the real surface's form, nor one that it can reach.", "known_errors": "This kind's check against measurements passed for structures, and missed for energies and levels. In r²SCAN+rVV10, 25 bond lengths of adatoms on metals, Si and Ge were off by a mean 1.3% (0.03 Å), and the commonest site was right in all 30 layers, though for I on Ni(100) the lowest structure was a rebuilt one, and not the measured overlayer. It overbound H, O, Cl and I on metals by a mean 12% of the bond to the free atom (0.41 eV in 14 cases, against a mark of 8%), and by 28% in the four with a halogen. On those 14, rev-vdW-DF2 erred by 12% and RPBE by 5%. They take the lowest calculated coverage, which can be below the measured one. In r²SCAN+rVV10, eight changes of a work function, ionisation energy or electron affinity were off by a mean 38% (0.51 eV, against a mark of 25%), and 11 of 12 measured signs were right. The largest error was 87% (2.6 eV), for O on diamond, where the search found a rebuilt layer that the real surface needn't have. Against nine measured enthalpies of reactions among main-group gases, the bare electronic energies were off by a mean 2% (0.16 eV) in r²SCAN+rVV10, 8% in RPBE, 5% in rev-vdW-DF2 and 2% in HSE06. Against four of tungsten's fluorides, which also lack spin–orbit coupling, r²SCAN+rVV10 overbound by a mean 7% (0.9 eV). Removal energies haven't been checked against measurements, and aren't etch rates. They can jump by several eV between coverages, with how well the hole heals. Of about 1,600 whose remaining atoms another calculation also reached, a fifth were over 10% lower with the rest in its lowest known form. RPBE's removal energies can be far below the others'. In one test each on Si, TiN and HfO₂, relaxing the slabs in RPBE at its own volume raised them by 1, 5 and 19% (up to 0.65 eV), which closed under a fifth of that difference. A second search, twice as hard and from another seed, ended over 0.05 eV a cell above or below the first in 3 of 78 plain overlayers, and in 33 of 76 rebuilt layers. Those 33 differed by a median 3% of the mean reaction energy (0.04 eV), and four by over 10%. On the same structures and one k-point, VASP differed from our DFT code by a mean 0.7% in both 173 reaction energies (0.01 eV) and 100 removal energies (0.03 eV).", "doubts": ["Some of these results are doubtful; see the notes after them."], "lowest_structure_in_r²SCAN+rVV10": "The added atoms lie on the surface, and break none of its back bonds.", "reaction_energies_eV (negative is downhill)": [{"reaction": "1/2 O₂(g) → O(surface)", "mean_from_the_starting_surface": {"r²SCAN+rVV10": -2.81, "RPBE": -2.26, "rev-vdW-DF2": -2.76}, "methods_on_its_sign": "they agree", "mean_from_6_to_8_in_the_cell": {"r²SCAN+rVV10": -2.66, "RPBE": -2.13, "rev-vdW-DF2": -2.61}}, {"reaction": "O(g) → O(surface)", "mean_from_the_starting_surface": {"r²SCAN+rVV10": -5.64, "RPBE": -5.15, "rev-vdW-DF2": -5.84}, "methods_on_its_sign": "they agree"}, {"reaction": "H₂O(g) → O(surface) + H₂(g)", "mean_from_the_starting_surface": {"r²SCAN+rVV10": -0.33, "RPBE": 0.1, "rev-vdW-DF2": -0.33}, "methods_on_its_sign": "they disagree, though the two with dispersion agree"}], "taking_off_an_atom": {"about": "The energy to take one atom of the surface into the gas, alone or with ligands from within 5 Å. PET-MAD-S ranked up to 12 unlike atoms that have enough within that reach, mostly with only their own and the nearest others, and DFT relaxed what the easiest of those left behind. That had no further search, so each value is an upper bound on its reaction's energy in this cell. A lone atom was taken from a modified site. Bonds and moves are net changes, since a like atom can drop into the hole. Only these products were tried.", "from_this_surface": [{"leaves_as": "Ru(g)", "its_unpaired_electrons_in_r²SCAN+rVV10": 4, "energy_eV": {"r²SCAN+rVV10": 8.01, "RPBE": 6.93, "rev-vdW-DF2": 8.41}, "methods_on_the_sign": "they agree", "bonds_cut": {"Ru–Ru": 10, "Ru–O": 1}, "atoms_tried": 3, "largest_move_of_the_rest_Å": 0.41, "doubts": ["Some of these results are doubtful; see the notes after them."], "notes_on_the_results": {"doubts": ["It's magnetic in r²SCAN+rVV10 (6.7 μB over all atoms) but hardly or not at all in RPBE, so that may be r²SCAN's known excess of magnetism."]}}, {"leaves_as": "RuO₃(g)", "its_unpaired_electrons_in_r²SCAN+rVV10": 0, "energy_eV": {"r²SCAN+rVV10": 8.59, "RPBE": 5.79, "rev-vdW-DF2": 7.79}, "methods_on_the_sign": "they agree", "bonds_cut": {"Ru–Ru": 7, "Ru–O": 7}, "its_ligands": "It had 2 of its 3 ligands, and took 1 from other atoms.", "atoms_tried": 5, "largest_move_of_the_rest_Å": 0.2, "doubts": ["Some of these results are doubtful; see the notes after them."], "notes_on_the_results": {"doubts": ["It's magnetic in r²SCAN+rVV10 (8.8 μB over all atoms) but hardly or not at all in RPBE, so that may be r²SCAN's known excess of magnetism."]}}, {"leaves_as": "RuO₄(g)", "its_unpaired_electrons_in_r²SCAN+rVV10": 0, "energy_eV": {"r²SCAN+rVV10": 9.53, "RPBE": 6.26, "rev-vdW-DF2": 8.58}, "methods_on_the_sign": "they agree", "bonds_cut": {"Ru–Ru": 7, "Ru–O": 10}, "its_ligands": "It had 2 of its 4 ligands, and took 2 from other atoms.", "atoms_tried": 5, "largest_move_of_the_rest_Å": 0.19, "doubts": ["Some of these results are doubtful; see the notes after them."], "with_the_rest_in_its_lowest_known_form": {"about": "Another calculation reached a lower structure of the remaining atoms, by taking Ru off the surface with added O (4 in the cell). Getting there from this one may take several hops, which weren't calculated, or only another order of the spins.", "energy_eV": {"r²SCAN+rVV10": 8.95, "RPBE": 5.52, "rev-vdW-DF2": 8.04}, "doubts": ["Some of these results are doubtful; see the notes after them."], "notes_on_the_results": {"doubts": ["It's magnetic in r²SCAN+rVV10 (8.1 μB over all atoms) but hardly or not at all in RPBE, so that may be r²SCAN's known excess of magnetism."]}}, "notes_on_the_results": {"doubts": ["It's magnetic in r²SCAN+rVV10 (9.2 μB over all atoms) but hardly or not at all in RPBE, so that may be r²SCAN's known excess of magnetism."]}}], "from_the_starting_surface": [{"leaves_as": "Ru(g)", "its_unpaired_electrons_in_r²SCAN+rVV10": 4, "energy_eV": {"r²SCAN+rVV10": 7.91, "RPBE": 6.92, "rev-vdW-DF2": 8.22}, "methods_on_the_sign": "they agree", "bonds_cut": {"Ru–Ru": 8}, "atoms_tried": 3, "largest_move_of_the_rest_Å": 0.07, "doubts": ["Some of these results are doubtful; see the notes after them."], "notes_on_the_results": {"doubts": ["It's magnetic in r²SCAN+rVV10 (13.0 μB over all atoms) but hardly or not at all in RPBE, so that may be r²SCAN's known excess of magnetism.", "In r²SCAN+rVV10 the program warned of: unconfirmed state.", "In RPBE the program warned of: unconfirmed state.", "In rev-vdW-DF2 the program warned of: unconfirmed state."]}}]}, "the_modified_layer": {"about": "All in r²SCAN+rVV10, as means over each group. For the surface's own atoms, two numbers are the values before and after the modification. Bonds are judged by distance. A back bond joins two of the starting surface's atoms, other than H and terminal groups, and counts as broken once it's 25% longer or another atom has gone into it. ICOHP (more negative for a stronger covalent bond, and not a bond energy) and the bond order ICOBI come from our DFT code's own, still provisional projection, and compare only between bonds of the same elements. Bader's charges are left out where their basins are in doubt. Löwdin's depend on the projection, and show only trends.", "added_atoms": [{"atoms": "8 O, bonded to 3 Ru", "height_over_those_Å": 1.25, "Bader_charge_e": -0.85, "Löwdin_charge_e": -0.62, "O–Ru": {"length_Å": 2.018, "ICOHP_eV": -3.32, "ICOBI": 0.47}}], "lowest_and_highest_added_atom_over_the_starting_top_Å": [1.04, 1.11], "mean_distance_to_the_nearest_like_added_atom_Å": {"O": 3.38}, "the_surface's_atoms": [{"atoms": "8 Ru, bonded to 1 O of the added atoms", "rise_Å": -0.03, "Bader_charge_e": [-0.03, 0.26], "change_of_Löwdin_charge_e": 0.24, "back_bonds_an_atom": {"before": 10.0, "kept": 10.0}, "kept_back_bonds": {"to": "Ru", "length_Å": [2.642, 2.648], "ICOHP_eV": [-1.56, -1.46], "ICOBI": [0.337, 0.311]}}, {"atoms": "8 Ru, bonded to 2 O of the added atoms", "rise_Å": 0.08, "Bader_charge_e": [-0.04, 0.57], "change_of_Löwdin_charge_e": 0.44, "size_of_the_Hirshfeld_moment_μB": [0.75, 0.02], "back_bonds_an_atom": {"before": 8.0, "kept": 8.0}, "kept_back_bonds": {"to": "Ru", "length_Å": [2.627, 2.663], "ICOHP_eV": [-1.64, -1.35], "ICOBI": [0.386, 0.325]}}], "broken_back_bonds_in_the_cell": 0, "the_cell's_net_and_summed_absolute_moments_μB": {"before": [-0.0, 13.8], "after": [0.0, 6.6], "note": "6.1 of that last sum lies on the held atoms at the slab's back, and not in the modified layer."}}, "levels_eV": {"work_function_before_and_after": {"r²SCAN+rVV10": [4.86, 6.19], "RPBE": [4.57, 5.83], "rev-vdW-DF2": [5.01, 6.25]}, "its_change": {"r²SCAN+rVV10": 1.33, "RPBE": 1.26, "rev-vdW-DF2": 1.23}}, "other_structures": {"others_that_r²SCAN+rVV10_relaxed_to_within_0.01_to_0.2_eV_a_cell": 4, "some_with_other_sites_or_bonds (which needn't be the next lowest)": [{"r²SCAN+rVV10_energy_above_this_one_eV_a_cell": 1.92, "added_atoms": "7 O bonded to 3 Ru; 1 O bonded to 2 Ru. Broken bonds of the surface's own: 5."}]}, "structure": {"about": "Relaxed in r²SCAN+rVV10, in Cartesian Å, and without its 32 deepest atoms.", "cell": [[10.788, 0.0, 0.0], [0.0, 8.504, 0.0], [0.0, 0.0, 27.0]], "added": ["O 9.44 0.15 10.75", "O 4.05 0.15 10.75", "O 4.05 4.40 10.75", "O 9.44 4.40 10.75", "O 6.74 6.43 10.68", "O 1.35 2.18 10.68", "O 1.35 6.43 10.68", "O 6.74 2.18 10.68"], "others": ["Ru 10.68 7.42 9.72", "Ru 5.28 3.17 9.72", "Ru 8.20 3.16 9.72", "Ru 10.68 3.17 9.72", "Ru 2.81 7.42 9.72", "Ru 5.28 7.42 9.72", "Ru 8.20 7.42 9.72", "Ru 2.81 3.16 9.72", "Ru 9.44 1.01 8.93", "Ru 9.44 5.26 8.93", "Ru 4.05 1.01 8.93", "Ru 4.05 5.26 8.93", "Ru 6.74 5.38 8.93", "Ru 1.35 1.13 8.93", "Ru 6.74 1.13 8.93", "Ru 1.35 5.38 8.93", "Ru 6.74 3.25 7.43", "Ru 1.35 7.50 7.43", "Ru 6.74 7.50 7.43", "Ru 1.35 3.25 7.43", "Ru 9.44 3.14 7.40", "Ru 9.44 7.39 7.40", "Ru 4.05 3.14 7.40", "Ru 4.05 7.39 7.40", "Ru 5.41 1.07 6.65", "Ru 5.41 5.32 6.65", "Ru 8.08 1.07 6.65", "Ru 8.08 5.32 6.65", "Ru 0.01 1.07 6.65", "Ru 0.01 5.32 6.65", "Ru 2.68 1.07 6.65", "Ru 2.68 5.32 6.65"]}, "notes_on_the_results": {"doubts": ["It's magnetic in r²SCAN+rVV10 (6.6 μB over all atoms) but hardly or not at all in RPBE, so that may be r²SCAN's known excess of magnetism.", "Of the starting surface: It's magnetic in r²SCAN+rVV10 (13.8 μB over all atoms) but hardly or not at all in RPBE, so that may be r²SCAN's known excess of magnetism."]}, "run_times": ["r²SCAN+rVV10 relaxation of the starting surface in our DFT code, with other functionals' single points (64 atoms): 5,924 s on 16 vCPUs (AMD EPYC).", "r²SCAN+rVV10 relaxations of a gas in our DFT code, with other functionals' single points, 7 runs (1 to 5 atoms): 29 to 1,510 s each on 8 vCPUs (AMD EPYC).", "relaxations with the treatment undone, on the learned potential PET-MAD-S (1.6): 33 s on 32 vCPUs (AMD EPYC).", "r²SCAN+rVV10 relaxations of the surfaces that products leave behind, in our DFT code, with other functionals' single points, 2 runs (63 to 68 atoms): 2,002 to 7,261 s each on 32 vCPUs (AMD EPYC).", "basin hopping on the learned potentials PET-MAD-XS and PET-MAD-S (1.6), 2 runs (72 atoms): 1,327 to 1,435 s each on 16 vCPUs (AMD EPYC, Intel Xeon).", "r²SCAN+rVV10 relaxations of a coverage's candidates in our DFT code, with other functionals' single points (72 atoms): 11,024 s on 32 vCPUs (AMD EPYC).", "relaxations with a learned potential, and not DFT (72 atoms): 1 s on one shared H100."]}